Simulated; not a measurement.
{"formula": "Fe2Ni3Rh", "space_group": "Cmmm", "property": "plasma frequency and Fermi velocity", "method": {"name": "r²SCAN", "program": "The DFT code and BoltzTraP2 26.3.1", "known_error": "In our tests on 28 metals, its plasma frequencies missed the measured ones by 13% in the median and were mostly too high, most of all in the magnets Fe and FeSn, at 1.7 and 2.6 times the measured."}, "notes": ["BoltzTraP2 interpolated the bands from 1156 irreducible k-points. The sums over the Fermi surface are at 300 K, without spin–orbit coupling. The plasma frequency is Drude's, unscreened. All electrons are taken to have one mean free path λ, which isn't calculated. Correlations that make electrons heavier are left out.", "These are the figures of the magnetic order that is given, and can change much with that order.", "The remaining notes are on the crystal's structure and ground state.", "r²SCAN puts the magnetic metals Cr, Fe and Co too low in energy beside many of their compounds, so one that has been made can seem unstable, most of all where that element is among its competing phases.", "r²SCAN can give a metal moments that are too large, or that the real one lacks, and can choose the wrong order."], "caution": "The crystal's structure or ground state is in some doubt; see the notes after the results.", "values": {"plasma_frequency_eV": 5.3, "rms_fermi_velocity_1e5_m_per_s": 4.44, "resistivity_times_mean_free_path_1e-16_ohm_m2": 10.1, "lowest_plasma_frequency_eV": 4.9, "highest_plasma_frequency_eV": 5.75, "resistivity_times_mean_free_path_along_best_axis_1e-16_ohm_m2": 8.27, "resistivity_times_mean_free_path_along_worst_axis_1e-16_ohm_m2": 11.6, "spin_polarisation_of_current_percent": 58}, "structure": {"cell": {"a": 3.609, "b": 10.78, "c": 3.601}, "sites": [["Fe", "4i", 0, 0.3343, 0], ["Ni", "2c", 0.5, 0, 0.5], ["Ni", "4j", 0, 0.1687, 0.5], ["Rh", "2a", 0, 0, 0]], "relaxed_in": "r²SCAN", "starting_structure": "a calculated one from the Alexandria database"}, "ground_state": {"method": "r²SCAN", "program": "dft", "energy_above_hull_meV_per_atom": 48, "magnetic_order": "ferromagnetic"}, "notes_on_the_results": {"notes": ["The plasma frequency is 5.75 eV along a, 5.21 along b and 4.90 along c, with a root mean square of 5.30.", "The resistivity times λ is 8.27 × 10⁻¹⁶ Ω m² along a, 11.1 along b and 11.6 along c, with a harmonic mean of 10.1.", "The mean plasma frequency is 4.72 eV for the majority spin and 2.42 eV for the minority spin, which add in squares. In these sums the two spins have 0.16 and 0.48 states per eV and atom, with root-mean-square velocities of 7.88 and 2.34 × 10⁵ m/s. With one relaxation time, the current's spin polarisation is 58%, in favour of the majority spin.", "The remaining notes are on the crystal's structure and ground state.", "The ground state leaves out spin–orbit coupling, which is strong on Rh, and can change or remove the moments, and with them the order and any gap."]}, "run_times": {"this_property": ["r²SCAN single point with band energies, 6 runs (6 atoms, 1,344 k-points, spin-polarised): from 18 s (bands at 170 k-points) to 23 s (bands at 320 k-points) on 16 vCPUs (AMD EPYC), summing to 2.0 min.", "BoltzTraP2, band interpolation and Boltzmann transport, 3 runs (6 atoms, 13 bands): from 38 s (170 irreducible k-points) to 49 s (469 irreducible k-points) on 4 vCPUs (AMD EPYC), summing to 2.1 min.", "Together these used 41 vCPU-minutes."]}}